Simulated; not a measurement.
{"title": "On bare α-Fe₂O₃(01-12), one Fe atom takes 3 acac", "sort": "removal by an acid", "process": "A model of a step in thermal atomic layer etching. Materials and reagents are varied systematically, so this pair needn't be a known or workable etch.", "surface": "bare α-Fe₂O₃(01-12). The reacting atom is one of the top Fe atoms, chosen for its low coordination. It starts with 5 O as neighbours.", "notation": "Each energy is that of its equation's right side less the left, so it's negative where energy is released. What isn't in square brackets is a gas. acac is acetylacetonate.", "series": [{"series": "On oxides, a metal atom takes 3 acac", "what_changes": "the surface", "here": "bare α-Fe₂O₃(01-12)"}, {"series": "On bare α-Fe₂O₃(01-12), one Fe atom takes 3 of an anionic ligand", "what_changes": "the ligand", "here": "acac"}, {"series": "On bare α-Fe₂O₃(01-12), one Fe atom takes one acac after another", "what_changes": "their number", "here": 3}, {"series": "On oxides, a metal atom takes as many acac as its valence", "what_changes": "the surface", "here": "bare α-Fe₂O₃(01-12)"}], "method": {"slab": "The slab was cut from the crystal, at r²SCAN+rVV10's lattice, as a stoichiometric and nonpolar one whose ending the learned potential PET-MAD chose. Both its sides were relaxed in r²SCAN+rVV10 before its lowest atoms were held. Its ions start in high spin, in an antiferromagnetic order. The searches for lower electronic states keep that order, and no Hubbard U is used. For this record DFT relaxed all but the 50 held atoms of the slab's 150 (Fe₆₀O₉₀), in a periodic cell of 11.36 by 11.91 Å at 86° (1.35 nm²) that is 30 Å high.", "dft": "Plane-wave PAW DFT in our DFT code, with a cutoff of 570 eV (around which the plane waves fade out), the Γ point alone, Gaussian smearing of 0.02 eV and a dipole correction. Each gas is one molecule in a box, at the same cutoff. Structures were converged on r²SCAN+rVV10's own forces, to 0.03 eV/Å unless a doubt says otherwise, by our optimiser, in which a learned potential only chooses the next point. Each energy is then a single point with a search for lower electronic states, magnetic ones included. The values in HSE06-D3(BJ), rev-vdW-DF2, RPBE and ωB97M-V are such single points on r²SCAN+rVV10's structures, and not those methods' own minima or saddles. RPBE has no dispersion term, so can put a state that dispersion binds, as it does a large adsorbed molecule, far too high.", "search": "Each changed surface was searched with the potential PET-MAD-S 1.6, learned from r²SCAN without spin, with D3(BJ) added, in 480 relaxations from random starts, short hot dynamics, ligands placed anew, hops of anions and hops of protons. That potential was shown Ga in place of Fe. The lowest forms were then annealed and ranked again by a second learned potential, for further starts. Only forms in which every ligand is whole and bonded to the reacting atom, and no other metal atom has moved by over 1.6 Å, were counted. Those counts include a deeper search, from new starts and with more moves of anions, for the surface with 2 acac on its Fe atom and 2 H on its O atoms, the surface with 3 acac on its Fe atom and 3 H on its O atoms and the surface without its Fe atom and with 3 H in its place. The vacancy was also searched without the limit on moves, which gained 0.1 eV at most. More starts were then made from these states' forms and their relatives' (with other ligands, or more or fewer, on this slab or a like one), and most were first relaxed and ranked with a second learned potential. Such a start led DFT to the given form of [the surface with 2 acac on its Fe atom and 2 H on its O atoms]. This record's counts and times leave out that ranking, and the starts that weren't kept. Molecules' shapes and spins were searched with the learned potential OrbMol-v2. DFT relaxed the lowest one or few of each, and its own lowest is given. A lower form may exist.", "crystal": "The bulk crystal is Fe₂O₃ in the space group R-3c, relaxed in r²SCAN+rVV10, with a 5×5×5 mesh of k-points. It starts as an antiferromagnet, and its largest moment in μB ends at 4.1 in HSE06-D3(BJ), 3.5 in RPBE, 3.5 in rev-vdW-DF2, 3.9 in r²SCAN+rVV10 and 4.2 in ωB97M-V."}, "known_errors": ["This sort missed our check against whether acetylacetone etches oxide powders continuously, a little or not at all, which tests only an order. Over 9 cases, the energy of an atom's whole removal from one flat face in r²SCAN+rVV10 put 7 of 20 like pairs (35%) in the measured order, where the mark was 75% and chance gives 50%. So these energies alone don't tell which oxides an acid etches. No other acid was tested. Split afterwards, 4 of 6 pairs of one valence were right, but only 3 of the other 14. The likely reason is that these energies lack the entropy of the gas that is used up, and so favour a metal that takes more ligands.", "A search with twice the effort and another seed led DFT to a form of one of the changed surfaces over 0.1 eV lower in 11 of 46 repeated cases (by up to 1.33 eV). Those repeats were made without any deeper search. On halides, slabs with 1.5 to 2.1 times the atoms changed 12 cases' energies by 0.076 eV on average (2.1% of their mean size), and by at most 0.22. VASP, on the same structures and where it found the same total moments, changed 26 cases' energies by 0.035 eV on average (1.3% of their mean size), and by at most 0.18. A finer k-mesh changed 24 cases' energies by 0.007 eV on average (0.2% of their mean size), and by at most 0.08.", "With two or more ligands on the atom, one search alone can miss a far lower form. ", "Molecules and crystals passed our check of the changes between like cases, against measured or tabulated enthalpies, which include the vibrations that these energies lack. r²SCAN+rVV10's mean errors, with their shares of the enthalpies' mean size, were 0.17 eV (5%) for 19 sublimations of halides, 0.10 eV (9%) for 13 gaseous dimers and adducts, 0.31 eV (33%) for 9 gas reactions that each exchange two to four F for Cl (half of it from InF₃ alone) and 0.33 eV (35%) for 4 reactions that form gaseous acetylacetonates. In the first two groups its values mostly lie above the enthalpies. On r²SCAN+rVV10's structures the four shares were 4, 8, 50 and 52% in HSE06-D3(BJ); 11, 10, 39 and 46% in rev-vdW-DF2; 43, 42, 41 and 53% in RPBE; 4, 5, 35 and 24% in ωB97M-V.", "Energies are electronic ones, extrapolated to no smearing, with no zero-point, thermal or entropy terms and no spin–orbit coupling. They hold for this slab and coverage, and the slab's size wasn't varied for this case.", "These are differences between minima. No barrier was calculated, nor any decomposition of the ligands, and each gas is the one written molecule, though some would condense or form larger ones."], "doubts": ["Some of these results are doubtful; see the notes after them."], "values": [{"quantity": "energy to take up the last ligand from its acid", "definition": "[the surface with 2 acac on its Fe atom and 2 H on its O atoms] + Hacac → [the surface with 3 acac on its Fe atom and 3 H on its O atoms]", "eV": {"r²SCAN+rVV10": -1.55, "HSE06-D3(BJ)": -1.44, "rev-vdW-DF2": -0.95, "RPBE": 0.65}, "agreement": "The 3 methods with dispersion agree on the sign, and span 0.60 eV, or 39% of r²SCAN+rVV10's value. RPBE, without dispersion, has the opposite sign to r²SCAN+rVV10."}, {"quantity": "energy for the atom to leave with its ligands", "definition": "[the surface with 3 acac on its Fe atom and 3 H on its O atoms] → [the surface without its Fe atom and with 3 H in its place] + Fe(acac)₃", "eV": {"r²SCAN+rVV10": 3.36, "HSE06-D3(BJ)": 3.15, "rev-vdW-DF2": 2.32, "RPBE": -1.06}, "agreement": "The 3 methods with dispersion agree on the sign, and span 1.04 eV, or 31% of r²SCAN+rVV10's value. RPBE, without dispersion, has the opposite sign to r²SCAN+rVV10."}, {"quantity": "energy of the whole removal from this site", "definition": "[the starting surface] + 3 Hacac → [the surface without its Fe atom and with 3 H in its place] + Fe(acac)₃", "eV": {"r²SCAN+rVV10": -1.55, "HSE06-D3(BJ)": -1.62, "rev-vdW-DF2": -0.8, "RPBE": -0.4, "ωB97M-V": -1.92}, "agreement": "The 4 methods with dispersion agree on the sign, and span 1.12 eV, or 72% of r²SCAN+rVV10's value. RPBE, without dispersion, has the same sign as r²SCAN+rVV10."}, {"quantity": "energy of the whole removal from the bulk crystal", "definition": "[one Fe atom's share of the bulk crystal] + 3 Hacac → Fe(acac)₃ + 1.5 H₂O", "eV": {"r²SCAN+rVV10": 0.15, "HSE06-D3(BJ)": 0.04, "rev-vdW-DF2": 0.39, "RPBE": 0.1, "ωB97M-V": -0.05}, "agreement": "The 4 methods with dispersion disagree on the sign, and span 0.44 eV, at least twice the size of r²SCAN+rVV10's value. RPBE, without dispersion, has the same sign as r²SCAN+rVV10."}], "notes": ["In the search for the surface with 2 acac on its Fe atom and 2 H on its O atoms, the learned potential met a form 0.84 eV below the given one, in which a ligand was no longer bonded to the reacting atom, and which DFT didn't calculate. That form was passed over, so the state may be metastable.", "With 2 acac, the Fe atom has moved 2.1 Å from its site, and is already partly removed.", "In the search for the surface with 3 acac on its Fe atom and 3 H on its O atoms, the learned potential met a form 0.67 eV below its own lowest, in which a ligand was no longer bonded to the reacting atom, and which DFT didn't calculate. That form was passed over, so the state may be metastable.", "With 3 acac, the Fe atom has moved 2.3 Å from its site, and is already partly removed.", "For Fe(acac)₃, a form whose total moment is 4 μB smaller lies only 0.10 eV higher in r²SCAN+rVV10. The other methods didn't calculate it.", "HSE06-D3(BJ)'s values are less sure, since the program warned of the starting surface, the surface with 2 acac on its Fe atom and 2 H on its O atoms, the surface with 3 acac on its Fe atom and 3 H on its O atoms, the surface without its Fe atom and with 3 H in its place and Fe(acac)₃ (dispersion reference change).", "D3's coefficients for Fe switch near these structures, by a step of about 0.18 eV for each such atom, so HSE06-D3(BJ)'s values, and any that build on them, are less sure."], "states": {"about": "All of these are r²SCAN+rVV10's, unless a key names another method. An atom's number is its place in the cell, and a bonded neighbour is any atom within about 1.3 times the sum of the covalent radii. Atoms' moments are Hirshfeld's. A slab's gap and edges are those of the whole thin slab at its k-points, surface states and underside included, so they aren't the material's own. Where a molecule has no bound empty level, its LUMO is a state of its box. The dipole is the whole cell's, and is positive where its positive end is on top. Numbers differ from state to state. Positions are those of the reacting atom, its ligands and their bonded neighbours, or of the atoms around a vacancy, with the vacuum along +z.", "each": [{"state": "the starting surface", "formula": "Fe₆₀O₉₀", "bonded_neighbours_Å": {"Fe35": "O137 1.84, O134 1.89, O103 1.97, O101 1.98, O102 2.18"}, "bonds_that_tie_it_to_the_surface_Å": {"Fe35": [1.84, 1.89, 1.97, 1.98, 2.18]}, "bader_charges_e": {"Fe35": 1.76}, "moments_muB": {"cell": 0.0, "Fe35": -3.85, "sizes on the other Fe": "3.85 to 3.90"}, "gap_eV": {"r²SCAN+rVV10": 1.35, "HSE06-D3(BJ)": 3.24}, "band_edges_from_the_vacuum_eV": {"r²SCAN+rVV10": {"highest_filled": -5.79, "lowest_empty": -4.45}, "HSE06-D3(BJ)": {"highest_filled": -6.78, "lowest_empty": -3.55}}, "dipole_e_Å": 0.01, "positions_Å": "Fe35 8.18 10.28 15.08; O101 9.91 11.05 14.50; O102 9.13 8.40 14.50; O103 7.46 10.23 13.24; O134 6.82 9.03 15.50; O137 7.30 11.84 15.50"}, {"state": "the surface with 2 acac on its Fe atom and 2 H on its O atoms", "formula": "Fe₆₀C₁₀H₁₆O₉₄", "other_starts_relaxed_by_dft_lie_higher_by_eV": [0.18, 0.36, 0.46], "bonded_neighbours_Å": {"Fe35": "O137 1.88, O167 2.00, O101 2.00, O173 2.03, O135 2.06, O153 2.25", "H151": "O134 0.97", "H152": "O133 0.98"}, "bonds_that_tie_it_to_the_surface_Å": {"Fe35": [1.88, 2.0, 2.06]}, "ligands'_bonds_to_metal_atoms_Å": ["acac: O153–Fe33 2.01, O153–Fe35 2.25, O159–Fe38 1.93", "acac: O167–Fe35 2.00, O173–Fe35 2.03"], "rise_from_its_starting_place_Å": 1.19, "bader_charges_e": {"Fe35": 1.87, "O153": -1.27, "O159": -1.24, "O167": -1.22, "O173": -1.24, "sum over the ligands": -1.33}, "moments_muB": {"cell": 0.0, "Fe35": -4.04, "sizes on the other Fe": "3.81 to 3.95"}, "gap_eV": {"r²SCAN+rVV10": 1.23, "HSE06-D3(BJ)": 3.09}, "dipole_e_Å": 0.85}, {"state": "the surface with 3 acac on its Fe atom and 3 H on its O atoms", "formula": "Fe₆₀C₁₅H₂₄O₉₆", "other_starts_relaxed_by_dft_lie_higher_by_eV": [0.1, 0.1, 0.11], "bonded_neighbours_Å": {"Fe35": "O168 1.97, O101 1.98, O135 1.99, O137 2.03, O188 2.03, O153 2.14", "H151": "O137 0.98", "H152": "O134 0.97", "H167": "O133 0.97"}, "bonds_that_tie_it_to_the_surface_Å": {"Fe35": [1.98, 1.99, 2.03]}, "ligands'_bonds_to_metal_atoms_Å": ["acac: O153–Fe33 2.06, O153–Fe35 2.14, O159–Fe38 1.97", "acac: O168–Fe35 1.97, O174–Fe36 1.97", "acac: O182–Fe59 2.12, O188–Fe35 2.03"], "rise_from_its_starting_place_Å": 1.3, "bader_charges_e": {"Fe35": 1.9, "O153": -1.27, "O159": -1.25, "O168": -1.23, "O174": -1.22, "O182": -1.25, "O188": -1.25, "sum over the ligands": -2.06}, "moments_muB": {"cell": 0.0, "Fe35": -4.05, "sizes on the other Fe": "3.83 to 3.95"}, "gap_eV": {"r²SCAN+rVV10": 1.02, "HSE06-D3(BJ)": 2.76}, "band_edges_from_the_vacuum_eV": {"r²SCAN+rVV10": {"highest_filled": -4.36, "lowest_empty": -3.34}, "HSE06-D3(BJ)": {"highest_filled": -5.36, "lowest_empty": -2.6}}, "dipole_e_Å": 1.05, "positions_Å": "Fe33 12.03 11.47 15.20; Fe35 9.16 11.84 16.38; Fe36 9.37 6.55 15.27; Fe38 10.89 15.01 15.24; Fe59 3.94 12.64 15.29; O101 10.00 11.21 14.69; O133 11.69 9.39 15.67; O134 6.71 8.92 15.63; O135 9.26 13.65 15.55; O137 7.29 11.73 15.58; H151 6.62 11.88 16.28; H152 7.11 9.80 15.70; O153 11.20 12.02 17.00; C154 11.76 12.07 18.16; C155 12.23 10.77 18.73; C156 11.96 13.26 18.84; C157 11.85 14.55 18.27; C158 12.15 15.75 19.11; O159 11.57 14.76 17.07; H160 11.43 10.03 18.69; H161 12.61 10.87 19.74; H162 13.03 10.40 18.07; H163 12.34 13.20 19.85; H164 12.95 16.33 18.64; H165 12.43 15.50 20.13; H166 11.27 16.40 19.11; H167 10.96 9.21 16.29; O168 9.13 10.22 17.50; C169 8.58 9.82 18.60; C170 8.51 10.77 19.77; C171 8.02 8.56 18.76; C172 8.10 7.49 17.84; C173 7.06 6.41 17.89; O174 9.03 7.43 17.00; H175 7.58 11.34 19.73; H176 8.53 10.21 20.71; H177 9.33 11.48 19.73; H178 7.42 8.41 19.65; H179 6.73 6.21 18.91; H180 6.19 6.78 17.33; H181 7.44 5.50 17.42; O182 5.14 12.63 17.03; C183 5.15 13.57 17.90; C184 3.83 14.03 18.42; C185 6.30 14.20 18.41; C186 7.66 13.86 18.29; C187 8.68 14.83 18.79; O188 8.08 12.76 17.83; H189 3.91 14.89 19.09; H190 3.38 13.20 18.96; H191 3.17 14.25 17.58; H192 6.10 15.09 19.00; H193 8.25 15.65 19.36; H194 9.21 15.24 17.92; H195 9.42 14.30 19.39"}, {"state": "Hacac", "formula": "C₅H₈O₂", "bonded_neighbours_Å": {"H1": "O8 1.03"}, "bader_charges_e": {"H1": 0.65, "O8": -1.2}}, {"state": "the surface without its Fe atom and with 3 H in its place", "formula": "Fe₅₉H₃O₉₀", "other_starts_relaxed_by_dft_lie_higher_by_eV": [0.16, 0.17, 0.31], "bonded_neighbours_Å": {"H150": "O136 0.97", "H151": "O132 0.97", "H152": "O133 0.97", "O136": "H150 0.97, Fe38 2.00, Fe51 2.09", "O102": "Fe51 1.85, Fe23 1.88, Fe29 2.02", "O133": "H152 0.97, Fe52 1.89, Fe29 2.14", "O100": "Fe36 1.88, Fe34 1.93, Fe33 2.01", "O101": "Fe34 1.85, Fe35 1.92, Fe29 1.96", "Fe34": "O101 1.85, O71 1.90, O100 1.93, O129 2.06", "Fe13": "O123 1.89, O111 1.91, O95 1.95, O126 2.06, O130 2.17"}, "moments_muB": {"cell": 5.0, "sizes on the other Fe": "3.82 to 3.96"}, "gap_eV": {"r²SCAN+rVV10": 1.25, "HSE06-D3(BJ)": 3.11}, "dipole_e_Å": 0.09, "positions_Å": "Fe13 11.66 5.63 13.66; Fe34 10.47 9.38 13.70; O100 10.09 11.10 14.50; O101 9.18 8.32 14.50; O102 7.42 10.14 13.22; O132 11.76 9.44 15.72; O133 6.67 8.96 15.66; O136 7.33 11.80 15.55; H150 8.23 11.44 15.49; H151 10.99 9.27 16.28; H152 6.98 9.87 15.79"}, {"state": "Fe(acac)₃", "formula": "FeC₁₅H₂₁O₆", "other_starts_relaxed_by_dft_lie_higher_by_eV": [0.0, 0.1], "bonded_neighbours_Å": {"Fe1": "O16 1.99, O30 1.99, O22 1.99, O8 2.01, O2 2.02, O36 2.02"}, "bader_charges_e": {"Fe1": 1.93, "O2": -1.22, "O8": -1.21, "O16": -1.21, "O22": -1.21, "O30": -1.21, "O36": -1.22}, "moments_muB": {"molecule": 5.0, "Fe1": 4.11, "O8": 0.12, "O16": 0.12, "O22": 0.12}, "homo_lumo_gap_eV": {"r²SCAN+rVV10": 1.75, "HSE06-D3(BJ)": 3.37}, "positions_Å": "Fe1 10.37 10.92 10.09; O2 9.56 9.25 10.88; C3 9.64 8.07 10.41; C4 9.28 6.97 11.36; C5 10.02 7.76 9.09; C6 10.27 8.73 8.11; C7 10.57 8.31 6.70; O8 10.26 9.98 8.32; H9 9.36 5.98 10.90; H10 8.26 7.13 11.71; H11 9.93 7.02 12.23; H12 10.04 6.72 8.80; H13 11.56 8.66 6.43; H14 9.86 8.80 6.03; H15 10.51 7.23 6.57; O16 11.11 12.51 9.15; C17 10.50 13.36 8.43; C18 11.37 14.28 7.64; C19 9.11 13.47 8.35; C20 8.22 12.69 9.11; C21 6.74 12.94 9.02; O22 8.57 11.77 9.90; H23 12.05 14.81 8.31; H24 10.80 15.00 7.05; H25 12.00 13.69 6.97; H26 8.69 14.24 7.71; H27 6.36 13.17 10.02; H28 6.25 12.03 8.69; H29 6.50 13.76 8.35; O30 10.57 11.61 11.94; C31 11.30 11.13 12.87; C32 10.98 11.60 14.26; C33 12.35 10.23 12.66; C34 12.77 9.81 11.40; C35 13.98 8.93 11.27; O36 12.21 10.13 10.30; H37 11.01 12.69 14.28; H38 11.66 11.20 15.00; H39 9.95 11.31 14.50; H40 12.91 9.90 13.52; H41 14.43 8.69 12.23; H42 14.72 9.43 10.64; H43 13.70 8.01 10.75"}, {"state": "H₂O", "formula": "H₂O", "bonded_neighbours_Å": {"H1": "O2 0.96"}, "bader_charges_e": {"H1": 0.57, "O2": -1.14}}]}, "notes_on_the_results": {"doubts": ["In the surface with 3 acac on its Fe atom and 3 H on its O atoms the ligands come within 2.4 Å of their periodic images, so its energy is that of a crowded layer."]}, "run_times": ["r²SCAN+rVV10 relaxation in our DFT code, with the learned potential PET-MAD choosing the steps, 20 runs (150 to 195 atoms): 288 to 2,029 s each on 16 vCPUs (AMD EPYC, AMD EPYC 9755).", "r²SCAN+rVV10 single point in our DFT code, with a search for lower electronic states, 17 runs (150 to 195 atoms): 195 to 1,015 s each on 16 vCPUs (AMD EPYC, Intel Xeon Platinum 8488C).", "search for low forms with the learned potential PET-MAD and D3(BJ), 9 runs (152 to 195 atoms): 1,749 to 5,754 s each on 16 vCPUs (AMD EPYC, Intel Xeon).", "search for low forms with the learned potential PET-MAD and D3(BJ) (150 atoms): 2,858 s on 32 vCPUs (AMD EPYC).", "rev-vdW-DF2 single point in our DFT code, with a search for lower electronic states, 5 runs (150 to 195 atoms): 80 to 261 s each on 16 vCPUs (AMD EPYC, AMD EPYC 9755).", "RPBE single point in our DFT code, with a search for lower electronic states, 5 runs (150 to 195 atoms): 70 to 443 s each on 16 vCPUs (AMD EPYC, AMD EPYC 9755).", "HSE06-D3(BJ) single point in our DFT code, with a search for lower electronic states, 4 runs (150 to 195 atoms): 29 to 39 s each on one H200.", "ωB97M-V single point in our DFT code, with a search for lower electronic states, 2 runs (150 to 180 atoms): 61 to 110 s each on one H100.", "anneals by molecular dynamics, and relaxations with a learned potential, and not DFT, 4 runs (152 to 195 atoms): 50 to 143 s each on one shared H100.", "HSE06-D3(BJ) single point in our DFT code, with a search for lower electronic states (180 atoms): 37 s on one H100.", "search for a molecule's low forms with the learned potential OrbMol-v2, 3 runs (3 to 43 atoms): 8 to 1,366 s each on 8 vCPUs (AMD EPYC).", "r²SCAN+rVV10 relaxation of a molecule in our DFT code, with the learned potential OrbMol-v2 choosing the steps, 7 runs (3 to 43 atoms): 14 to 2,760 s each on 16 vCPUs (AMD EPYC).", "r²SCAN+rVV10 single point of a molecule in our DFT code, with a search for lower electronic states, 2 runs (3 to 15 atoms): 32 to 48 s each on 8 vCPUs (AMD EPYC).", "rev-vdW-DF2 single point of a molecule in our DFT code, with a search for lower electronic states, 2 runs (3 to 15 atoms): 18 to 30 s each on 8 vCPUs (AMD EPYC).", "RPBE single point of a molecule in our DFT code, with a search for lower electronic states, 2 runs (3 to 15 atoms): 11 to 18 s each on 8 vCPUs (AMD EPYC).", "HSE06-D3(BJ) single point of a molecule in our DFT code, with a search for lower electronic states, 2 runs (15 to 43 atoms): 13 to 18 s each on one H200.", "ωB97M-V single point of a molecule in our DFT code, with a search for lower electronic states, 2 runs (15 to 43 atoms): 21 to 44 s each on one H200.", "ωB97M-V single point in our DFT code, with a search for lower electronic states, 2 runs (152 atoms): 75 to 91 s each on one H200.", "r²SCAN+rVV10 single point of a molecule in our DFT code, with a search for lower electronic states, 3 runs (43 atoms): 191 to 231 s each on 16 vCPUs (AMD EPYC).", "rev-vdW-DF2 single point of a molecule in our DFT code, with a search for lower electronic states (43 atoms): 131 s on 16 vCPUs (AMD EPYC).", "RPBE single point of a molecule in our DFT code, with a search for lower electronic states (43 atoms): 87 s on 16 vCPUs (AMD EPYC).", "HSE06-D3(BJ) single point of a molecule in our DFT code, with a search for lower electronic states (3 atoms): 20 s on 8 vCPUs (AMD EPYC).", "ωB97M-V single point of a molecule in our DFT code, with a search for lower electronic states (3 atoms): 66 s on 8 vCPUs (AMD EPYC).", "r²SCAN+rVV10 single point of the bulk crystal in our DFT code, with a search for lower electronic states (10 atoms): 24 s on 16 vCPUs (AMD EPYC).", "rev-vdW-DF2 single point of the bulk crystal in our DFT code, with a search for lower electronic states (10 atoms): 10 s on 16 vCPUs (AMD EPYC).", "RPBE single point of the bulk crystal in our DFT code, with a search for lower electronic states (10 atoms): 8 s on 16 vCPUs (AMD EPYC).", "HSE06-D3(BJ) single point of the bulk crystal in our DFT code, with a search for lower electronic states (10 atoms): 17 s on one H100.", "ωB97M-V single point of the bulk crystal in our DFT code, with a search for lower electronic states (10 atoms): 30 s on one H200."]}